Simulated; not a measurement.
{"step": "Mo(CH2CHCH2)Cp(CO)2* + O* → Mo(CH2CCH2)Cp(CO)2* + OH*", "abbreviations": {"Cp": "cyclopentadienyl, C5H5"}, "face": "Mo(321)", "about": "Part of a network of reactions for the thermal atomic layer deposition of Mo on itself. The slab was cut from the crystal at rev-vdW-DF2's lattice (a = 3.149 Å), and is 8.2 Å thick, with its lowest 45% of atoms held. It has narrow (110) terraces, between close-packed steps. In rev-vdW-DF2's tests of this slab with Cl, CO and an adatom, a finer k-mesh than the energies' moved an energy of adsorption by up to 0.02 eV (0.9%), a wider cell (where the site was the same) by 0.010 eV (0.5%), and more held layers by 0.007 eV (0.4%), where the percentages are of those energies' mean size.", "method": "Plane-wave PAW DFT in our DFT code. rev-vdW-DF2 made the structures and vibrations, from starts that learned potentials proposed, and r²SCAN+rVV10, optB88-vdW and RPBE are single points on those structures. optB88-vdW is close kin to rev-vdW-DF2, so their agreement shows little, and RPBE has no dispersion, so it binds large fragments too weakly. A star marks what is adsorbed. Each fragment is alone in its cell on a clean face, where a film that grows is crowded and rough. Energies are electronic, with no zero-point energy unless they say so. The slab is Mo99, with its lowest 45 atoms held, in a cell of 1.67 nm² by 25 Å, with a dipole correction. Its k-mesh is 2×2 shifted for structures and 2×2 shifted for energies, which are extrapolated from a Gaussian smearing of 0.2 eV. Each energy had a search for lower electronic states. rev-vdW-DF2's also tested for a magnet, and the other methods have spin only where it found one. Wavenumbers are with the slab held still, so by the reduced mass the stretch of a bond to one of its atoms is too low, by up to about half where that atom is much the lighter. Reactants and products are each at their lowest found, and apart, from runs that aren't among those timed here. For a metal complex that any cycle doses, a whole silane, H2, O2, O3 and N2O, that is only among the forms in which it lands from the gas. Atoms count as bonded within 1.22 times the sum of their covalent radii plus 0.1 Å, and hollows of different stacking aren't told apart.", "search": "The learned potential PET-MAD began 18 scans and 40 guesses with the bonds half made, and refined the lowest, which it also tried at 24 other places. Another learned potential climbed from 32 copies of the lowest tops. A second search began from a low pose of Mo(CH2CHCH2)Cp(CO)2* that DFT had relaxed. DFT tried 2 of the lowest paths, and a lower one may exist. Moves between sites and conformers are taken to be faster than the step. One calculator jumped between all these structures, which is the likely cause of any warning on its trajectory's energy.", "known_errors": ["Against 15 barriers of small molecules on Ru, Rh, Ir and NiAl, derived from measurements (three are those of functionals that match molecular beams, one of them RPBE), the mean absolute error was 0.41 eV (46% of the mean size) in rev-vdW-DF2, 0.50 (55%) in r²SCAN+rVV10, 0.35 (39%) in optB88-vdW and 0.16 (18%) in RPBE. On average rev-vdW-DF2 put the 7 from the gas 0.56 eV (77%) too low, the 5 splittings on the surface 0.29 eV (31%) too low and the 3 recombinations 0.28 eV (22%) too high. In rev-vdW-DF2, 29 differences between them of over 0.2 eV (0.87 on average) were 58% off, and 86% had the right sign. So rev-vdW-DF2 missed our pass mark (0.2 eV and 25%, with differences under 50% off and 85% right in sign). RPBE met it. Trends between faces are barely tested. No measured case had a halogen, a precursor or a large ligand, or was on Mo or a silicide.", "In all 26 whole reactions that were checked against tabulated enthalpies (of metal halides, carbonyls and RuO₄), all four methods put the way from the gaseous precursor to the film too far uphill, by a mean 1.6 to 1.9 eV a molecule (47% to 57% of the mean size). Their spread doesn't show this error, and how it's shared among the steps is unknown.", "A random 162 steps were searched again on PET-MAD alone, about three times as hard and from another seed. In rev-vdW-DF2 its top was over 0.1 eV lower (about 14% of a typical barrier) in 24, and that much higher in 11. Only 10 of the lower ones were converged saddles that lead to the products, and those were at most 0.5 eV lower.", "As a test of the program alone, VASP made r²SCAN+rVV10 single points on the same structures for 1099 steps of smaller fragments without spin. Its barriers differed from our DFT code's by a mean 0.004 eV (0.6% of their mean size), and by at most 0.03."], "outcome": "On the lowest proposed path DFT couldn't converge this step's saddle, so the barrier is only an estimate, which may be too high or too low. The top is no stationary point: DFT relaxed it with its reacting coordinates held where PET-MAD's path was highest, and with springs on any other bond within the adsorbate that was about to part. ", "reaction_energy_eV": {"rev-vdW-DF2": 0.28, "r²SCAN+rVV10": 0.21, "optB88-vdW": 0.19, "RPBE": 0.04, "range": "0.24 eV, 133% of their mean size (0.09 eV without RPBE)", "signs": "agree"}, "in_rev-vdW-DF2": {"apart": {"Mo(CH2CHCH2)Cp(CO)2*": "Mo to 6 Mo; C to 3 Mo (×3); H to 1 Mo (×3); C to 1 Mo (×6); C to 2 Mo; O to 1 Mo (×2)", "O*": "O to 3 Mo", "Mo(CH2CCH2)Cp(CO)2*": "Mo to 3 Mo; C to 2 Mo (×2); H to 1 Mo (×2); C to 3 Mo; C to 4 Mo (×2); O to 2 Mo; O to 3 Mo", "OH*": "O to 2 Mo"}, "at_the_top": {"bonds_to_the_slab_Å": {"Mo1–Mo(s)": [2.64, 2.75, 2.98, 3.0, 3.03, 3.46], "C2–Mo(s)": [2.23, 2.29, 2.5], "H3–Mo(s)": [2.16], "C5–Mo(s)": [2.12], "C10–Mo(s)": [2.28, 2.6], "C12–Mo(s)": [2.4], "C14–Mo(s)": [2.41], "C16–Mo(s)": [2.33], "C18–Mo(s)": [2.24], "C20–Mo(s)": [2.11, 2.25, 2.36], "O21–Mo(s)": [2.09], "O24–Mo(s)": [2.03, 2.06]}, "own_bonds_Å": {"C2–H4": 1.15, "Mo1–C5": 2.4, "C2–C5": 1.52, "Mo1–C7": 2.29, "C5–C7": 1.43, "C10–C12": 1.44, "C12–C14": 1.42, "C14–C16": 1.42, "Mo1–C18": 2.51, "C10–C18": 1.46, "C16–C18": 1.45, "Mo1–H19": 2.17, "Mo1–C20": 2.17, "C20–O21": 1.32, "Mo1–C22": 2.01, "C22–O23": 1.17, "H6–O24": 1.24}, "bader_charge_e": -3.13, "bader_charges_e": {"Mo1": 0.86, "C2": -0.5, "C5": -0.48, "C7": -0.21, "C10": -0.24, "C12": -0.15, "C14": -0.1, "C16": -0.15, "C18": -0.24, "C20": -0.1, "O21": -1.07, "C22": 0.74, "O23": -1.13, "O24": -1.1}, "work_function_eV": {"clean": 4.46, "with_it": 4.21}, "d_band_centre_of_the_bonded_atoms_when_clean_eV": -0.19, "largest_move_of_a_slab_atom_Å": 0.4, "wavenumbers_cm-1": "1555i 75 80 89 108 110 134 156 174 180 194 225 257 279 310 320 322 333 336 339 372 375 398 404 429 463 480 506 520 537 557 569 615 692 757 776 783 793 814 816 870 874 888 930 958 977 994 1002 1041 1063 1074 1147 1151 1187 1202 1229 1267 1291 1322 1369 1377 1422 1859 2333 2596 2814 2926 2955 3045 3095 3099 3132"}}, "notes": ["Whatever has over nine atoms other than H is in a wider cell than the rest. Each energy is taken against its own cell's clean slab.", "Another path has a saddle in rev-vdW-DF2, at +0.73 eV from this top."], "doubts": ["Some of these results are doubtful; see the notes after them."], "notes_on_the_results": {"doubts": ["Mo(CH2CHCH2)Cp(CO)2* has a ring that lies on the slab, and holds its Mo by only one carbon, so it's well on the way to splitting."]}, "run_times": ["a search for a fragment's poses with the learned potential PET-MAD (122 atoms): 4,320 s on 16 vCPUs (Intel Xeon).", "a search for a step's saddles with the learned potential PET-MAD, 2 runs (123 atoms): 2,363 to 3,617 s each on 16 vCPUs (AMD EPYC, Intel Xeon).", "rev-vdW-DF2 search for a saddle and its ends in our DFT code, with the learned potential PET-MAD choosing the steps, 2 runs (123 atoms): 2,809 to 12,207 s each on 16 vCPUs (AMD EPYC, Intel Xeon).", "rev-vdW-DF2 relaxation of a slab in our DFT code (99 atoms): 82 s on 16 vCPUs (AMD EPYC).", "rev-vdW-DF2 single point on a slab in our DFT code, with a search for lower electronic states, 3 runs (99 to 123 atoms): 57 to 800 s each on 16 vCPUs (AMD EPYC, Intel Xeon).", "r²SCAN+rVV10 single point on a slab in our DFT code, with a search for lower electronic states, 2 runs (99 to 123 atoms): 197 to 344 s each on 16 vCPUs (AMD EPYC, Intel Xeon).", "optB88-vdW single point on a slab in our DFT code, with a search for lower electronic states, 2 runs (99 to 123 atoms): 90 to 221 s each on 16 vCPUs (AMD EPYC, Intel Xeon).", "RPBE single point on a slab in our DFT code, with a search for lower electronic states, 2 runs (99 to 123 atoms): 51 to 185 s each on 16 vCPUs (AMD EPYC, Intel Xeon).", "searches for saddles and their ends with a learned potential, and not DFT (123 atoms): 29 s on one shared H100.", "rev-vdW-DF2 force constants of an adsorbate by finite differences in our DFT code, 4 runs (123 atoms): 1,240 to 3,404 s each on 16 vCPUs (AMD EPYC, Intel Xeon)."]}